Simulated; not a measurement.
{"formula": "MnFeAlB2", "space_group": "Amm2", "property": "magnetic moments under pressure", "method": {"name": "r²SCAN, from cells of slightly less and more volume with the shape and atoms relaxed, at 0 K", "program": "dft", "known_error": "In our tests of r²SCAN on three strongly magnetic metals, the net moment's fall with pressure was within 12% of the measured one in two of them, but three times too small in YFe₂, and in 29 crystals whose d ln m/d ln V was 1 or more, another meta-GGA found no magnetic order in half, and typically differed by a factor of two in the rest."}, "notes": ["The remaining notes are on the crystal's structure and ground state.", "r²SCAN puts the magnetic metals Cr, Fe and Co too low in energy beside many of their compounds, so one that has been made can seem unstable, most of all where that element is among its competing phases.", "r²SCAN can give a metal moments that are too large, or that the real one lacks, and can choose the wrong order."], "values": {"log_moment_slope_with_log_volume": 2.23, "hydrostatic_bulk_modulus_GPa": 191}, "structure": {"cell": {"a": 2.837, "b": 2.922, "c": 11.085}, "sites": [["Mn", "2a", 0, 0, 0], ["Fe", "2a", 0, 0, 0.2928], ["Al", "2b", 0.5, 0, 0.6475], ["B", "2b", 0.5, 0, 0.441], ["B", "2b", 0.5, 0, 0.8537]], "relaxed_in": "r²SCAN", "starting_structure": "a calculated one from the Open Quantum Materials Database"}, "ground_state": {"method": "r²SCAN", "program": "dft", "energy_above_hull_meV_per_atom": 3, "magnetic_order": "antiferromagnetic"}, "notes_on_the_results": {"notes": ["With 2% less and more volume (steps of 0.02 in ln V), and the shape and atoms relaxed, in the same magnetic order, the pressure changes by +4.05 and −3.59 GPa, which is a bulk modulus of 191 GPa. Each 1% of volume changes a by 0.40%, b by 0.29% and c by 0.31%.", "The integral of the spin density's size, which is 0.82 μB per atom, changes by −4.29% when squeezed and by +4.62% when stretched, so d ln m/d ln V is 2.23."]}, "run_times": {"this_property": ["r²SCAN relaxation in a fixed cell, 6 runs (10 atoms, 1,120 k-points, spin-polarised): from 21 s (3 steps) to 30 s (4 steps) on 16 vCPUs (AMD EPYC), summing to 2.5 min."]}}